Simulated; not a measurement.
{"formula": "NiMoO4", "space_group": "C2/m", "property": "pair of antisites", "of": {"defect": "Mo and Ni on each other's sites", "charge": 0}, "method": {"name": "r²SCAN+U (U = 2.4 eV on Ni and 2.7 eV on Mo) supercell, relaxed in a fixed cell", "program": "dft", "known_error": "It wasn't checked against measurement; in our tests larger cells changed it by up to 0.52 eV, and may change it by more where the two atoms aren't neighbours or leave their sites."}, "notes": ["Those differ slightly, which adds to the error of any difference between the runs, and can by itself fail a check.", "Two nearby atoms of unlike elements, from among Mo and Ni, were exchanged in a ferromagnetic supercell of 120 atoms that repeats every 11.4 Å, and all atoms were relaxed in the fixed cell.", "Only the neutral defect was calculated, though in a crystal with a gap a charged one may cost less.", "An element's sites are numbered in the order in which the structure lists them.", "The remaining notes are on the crystal's structure and ground state.", "In our tests on oxides of divalent Mn or Ni, the gap in r²SCAN with a U was mostly too narrow, by up to 1.8 eV.", "r²SCAN+U can choose the wrong magnetic order, or give one to a crystal that really has none."], "caution": "Some of these results are doubtful; see the notes after them.", "structure": {"cell": {"a": 9.611, "b": 8.794, "c": 7.649, "beta": 114.04}, "sites": [["Ni", "4g", 0, 0.1856, 0], ["Ni", "4i", 0.1852, 0, 0.3426], ["Mo", "4h", 0, 0.2188, 0.5], ["Mo", "4i", 0.2194, 0, 0.8619], ["O", "4i", 0.1504, 0, 0.0604], ["O", "4i", 0.1529, 0, 0.5888], ["O", "8j", 0.0012, 0.1514, 0.7368], ["O", "8j", 0.1559, 0.3381, 0.5793], ["O", "8j", 0.1612, 0.3443, 0.0783]], "relaxed_in": "r²SCAN+U (U = 2.4 eV on Ni and 2.7 eV on Mo)", "starting_structure": "a calculated one from the Materials Project"}, "values": {"energy_to_exchange_two_nearby_atoms_eV": 5.43}, "ground_state": {"method": "r²SCAN+U", "program": "dft", "energy_above_hull_meV_per_atom": 0, "magnetic_order": "ferromagnetic", "kind_of_order_is_decided_in_this_method": false}, "notes_on_the_results": {"notes": ["The cheapest pair is Mo1–Ni2 (3.17 Å), whose exchange takes 5.43 eV.", "The mean distance to the atoms that were nearest to each site goes from 1.81 to 2.01 Å with Ni on Mo1's site (4 O, which end at 1.68 to 2.74 Å) and from 2.05 to 1.98 Å with Mo on Ni2's site (6 O, which end at 1.75 to 2.12 Å). Those atoms are each site's nearest before the swap, and needn't be so afterwards. The distances that shorten by 0.4 Å or more, to under 3.6 Å, are 2 Ni–O from 4.13 to 3.57 Å. One Ni atom moves by 0.8 Å.", "The exchanged atoms' moments: Ni −1.7 μB, against +1.7 on its own site; Mo −0.4 μB, against +0.0 on its own site. Each is counted in a sphere whose size follows the atom's shortest bond, so part of a change can come from that. It changes the crystal's net moment by −6.00 μB. The crystal's gap in r²SCAN+U is 3.13 eV, and the swap leaves 8.0 electrons in it, about 0.9 eV above the valence band (from 0.4 to 1.4 eV in this cell), and 5.0 empty states in it, about 2.6 eV above the valence band (from 2.3 to 2.8 eV in this cell). Further empty levels lie down to about 0.1 eV under the conduction band, and further filled levels lie up to about 0.3 eV above the valence band.", "With a U, electrons can settle in several states. Those beside the swap weren't fully searched, and no start moved an electron between atoms, so a lower state may have been missed.", "A learned potential (PET-OMat) gave DFT its first guesses, and found no other low minimum by pushing the atoms around this pair, leaving aside any in which it goes back. Also relaxed: Mo2–Ni1 (3.17 Å), 0.17 eV higher; Mo1–Ni1 (3.84 Å), 0.24 eV higher; Mo2–Ni2 (3.82 Å), 0.29 eV higher; Mo2–Ni2 (3.55 Å), 0.29 eV higher; Mo2–Ni2 (3.85 Å), 0.33 eV higher.", "The remaining notes are on the crystal's structure and ground state.", "The magnetic order is undecided, since the lowest states are too close to rank with confidence.", "The gap depends on the order: in r²SCAN+U and on the same k-points, another state, with opposed spins and no net moment, has a gap that is 0.14 eV wider."]}, "run_times": {"this_property": ["The learned potential PET-OMat, relaxations of a supercell with an antisite pair (120 atoms, 6 defect positions): 4.4 min on 16 vCPUs (AMD EPYC).", "r²SCAN+U relaxation in a fixed cell, 13 runs (120 atoms, 8 k-points, spin-polarised): from 3.5 min (5 steps) to 14 min (12 steps) on 16 vCPUs (AMD EPYC), summing to 84 min.", "r²SCAN+U single point, 19 runs (spin-polarised): from 14 s (24 atoms, 40 k-points) to 8.5 min (120 atoms, 8 k-points) on 16 vCPUs, summing to 65 min.", "r²SCAN+U single point (120 atoms, 8 k-points, spin-polarised): 12 min on 16 vCPUs (AMD EPYC).", "Together these used 44 vCPU-hours.", "Its runs, timed or not, include those on the perfect crystal."]}}